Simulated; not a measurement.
{"material": "amorphous Nd₀.₇Al₀.₃O₁.₅ on 4H-SiC", "family": "amorphous insulators on GaN and silicon carbide", "design": {"channel": "4H-SiC", "host": "Nd", "guest": "Al", "share": 0.3, "nitrogen": 0}, "what": "one cell of amorphous Nd₀.₇Al₀.₃O₁.₅", "formula": "Al12Nd28O60", "method": "Quenched from the melt with the learned potential PET-MAD, which also gave the vibrations, and relaxed with its cell in r²SCAN (our DFT code). The gap with vibrations is from one snapshot, so its difference from the gap at rest is noisy. A gap is at Γ. It passes over one filled level for every 20 anions, and up to as many empty ones that are spread over fewer than ten atoms. The optical permittivity is from r²SCAN in VASP.", "check_against_measurements": {"summary": "Barriers for holes were compared with 18 photoemission values from three groups, mostly of simple oxides on GaN. A change of insulator within one group's values was 0.63 eV off, against 1.03 eV for predicting no change, but among the metal oxides alone it was hardly better than predicting no change. Barriers for electrons failed the same check (1.6 eV off, no better than no change), and oxynitrides, the interface's own dipole and the other properties are unchecked.", "properties": {"barrier for holes": {"bar": "missed, with an error in a change of 0.63 eV, where 0.5 was allowed and predicting no change gives 1.03", "least_change_taken_as_resolved": "0.65 eV"}}, "failed": {"barrier for electrons": "an error in a change of 1.63 eV, against a bar of 0.50 and 1.60 for predicting no change"}}, "known_limit": "Against 12 measured cases on GaN and SiC, ten of this method's conduction edges were within about 0.8 eV, as often high as low. MgO's was about 3 eV too low, and that of an oxide of Al and Ti 1.5 eV too high. So a change in the barrier for electrons between insulators was no better than predicting none. Where our DFT code holds a lanthanide's 4f shell in the core, it uses pslibrary's PAW files with an added f projector. That projector was set by agreement with VASP, so a repeat in VASP isn't wholly independent.", "caveats": ["The learned potential treated Nd as La. DFT has Nd with its 4f shell in the core, so the edges leave out any 4f levels.", "By our own rule, a cell is partly crystallised if its cations' strongest Bragg peak is over half a perfect crystal's. Glassy ones have 0.15 to 0.4 of it, and some lie between.", "The hybrid's gaps of these glasses can miss those of real films by about 2 eV either way. Silica's is 9.9 eV against a measured 8.9 (Afanas'ev and Stesmans, 2000), and MgO's barriers on GaN are 2.3 eV for holes and 0.1 for electrons, against a measured 1.2 and 2.8 (Supardan and colleagues, 2019)."], "quench_ps": 13.8, "partly_crystallised": false, "density_g_cm3": 5.527, "optical_permittivity_zz": 3.611, "gap_ev": {"r2scan": 3.567, "hse06": 4.529, "dielectric_dependent_pbe0": 5.496, "dielectric_dependent_pbe0_with_vibrations": 5.145}, "cations": {"Al": {"anions_around": 4.0, "median_bond_angstrom": 1.765}, "Nd": {"anions_around": 6.321, "median_bond_angstrom": 2.404}}, "largest_force_left_ev_angstrom": 0.027, "structure_from_learned_potential": {"lattice_angstrom": [[11.871, 0.0, 0.0], [0.0, 11.871, 0.0], [0.0, 0.0, 11.871]], "sites_fractional": [["Nd", 0.3914, 0.2881, 0.5189], ["Nd", 0.1499, 0.1958, 0.2625], ["O", 0.866, 0.9994, 0.7717], ["Al", 0.9645, 0.1038, 0.0523], ["Al", 0.8534, 0.265, 0.1965], ["O", 0.8226, 0.8999, 0.2573], ["Nd", 0.8569, 0.5658, 0.4723], ["Al", 0.7604, 0.0684, 0.697], ["O", 0.5608, 0.1505, 0.4083], ["O", 0.2405, 0.3347, 0.1554], ["Nd", 0.1044, 0.3785, 0.9819], ["O", 0.205, 0.7764, 0.1703], ["Nd", 0.8666, 0.3877, 0.7554], ["Al", 0.2417, 0.7931, 0.3138], ["O", 0.2337, 0.4207, 0.4592], ["O", 0.1428, 0.888, 0.3732], ["O", 0.1808, 0.7629, 0.9213], ["Nd", 0.41, 0.3287, 0.062], ["O", 0.6647, 0.4094, 0.7728], ["O", 0.5519, 0.7156, 0.2399], ["Nd", 0.1998, 0.0241, 0.5094], ["Nd", 0.5945, 0.8401, 0.8212], ["Nd", 0.905, 0.2192, 0.4972], ["O", 0.9393, 0.4024, 0.5397], ["O", 0.6687, 0.5376, 0.3425], ["O", 0.5051, 0.4266, 0.4572], ["O", 0.4308, 0.4871, 0.9271], ["O", 0.6916, 0.6044, 0.0996], ["Nd", 0.1644, 0.9256, 0.0461], ["O", 0.5803, 0.9038, 0.3985], ["Nd", 0.6449, 0.1134, 0.0102], ["O", 0.3736, 0.8533, 0.3409], ["Al", 0.579, 0.5544, 0.4652], ["O", 0.5043, 0.2155, 0.6694], ["Al", 0.6084, 0.2731, 0.7629], ["Nd", 0.9826, 0.7863, 0.285], ["Nd", 0.0435, 0.6221, 0.8233], ["Nd", 0.1328, 0.3464, 0.6211], ["O", 0.3399, 0.0003, 0.1052], ["Nd", 0.2366, 0.8442, 0.7511], ["O", 0.2252, 0.6551, 0.3698], ["O", 0.8674, 0.594, 0.6885], ["Nd", 0.6242, 0.4978, 0.9382], ["Nd", 0.1424, 0.4939, 0.2836], ["Al", 0.3217, 0.4439, 0.8313], ["Nd", 0.3681, 0.1366, 0.8069], ["O", 0.1106, 0.5387, 0.1002], ["O", 0.3246, 0.4378, 0.6831], ["O", 0.2184, 0.5318, 0.8928], ["O", 0.7947, 0.0445, 0.5518], ["O", 0.0608, 0.424, 0.7759], ["O", 0.2209, 0.0097, 0.8661], ["O", 0.6299, 0.0042, 0.7185], ["O", 0.6472, 0.6464, 0.8227], ["O", 0.9686, 0.5771, 0.3071], ["O", 0.5497, 0.2511, 0.902], ["O", 0.4961, 0.0134, 0.9145], ["Nd", 0.6155, 0.3245, 0.2967], ["Al", 0.5997, 0.5782, 0.2135], ["O", 0.1765, 0.6774, 0.6651], ["O", 0.7382, 0.8983, 0.9452], ["Nd", 0.3027, 0.5912, 0.5404], ["O", 0.2894, 0.3068, 0.8922], ["O", 0.5141, 0.464, 0.17], ["O", 0.9022, 0.7537, 0.4595], ["O", 0.2453, 0.183, 0.6467], ["Nd", 0.7159, 0.8037, 0.1241], ["Nd", 0.7369, 0.0204, 0.361], ["O", 0.0919, 0.9437, 0.6562], ["O", 0.7225, 0.7911, 0.6722], ["O", 0.0653, 0.0659, 0.1542], ["O", 0.7408, 0.2071, 0.7389], ["O", 0.8958, 0.7283, 0.1188], ["O", 0.9921, 0.3177, 0.2094], ["O", 0.5335, 0.2009, 0.1566], ["O", 0.9702, 0.9783, 0.9714], ["O", 0.9764, 0.2226, 0.6781], ["O", 0.5694, 0.9593, 0.1236], ["Al", 0.7247, 0.6434, 0.6949], ["Nd", 0.9082, 0.8418, 0.6286], ["O", 0.7572, 0.3699, 0.1597], ["O", 0.9079, 0.4801, 0.9335], ["O", 0.3669, 0.9594, 0.6443], ["O", 0.315, 0.1403, 0.3843], ["Nd", 0.4461, 0.0427, 0.2702], ["O", 0.6749, 0.5745, 0.5726], ["Nd", 0.0514, 0.0926, 0.7929], ["Al", 0.5011, 0.7802, 0.3627], ["Nd", 0.5295, 0.0181, 0.5625], ["Al", 0.4499, 0.9327, 0.0304], ["O", 0.0765, 0.1691, 0.4438], ["O", 0.435, 0.7975, 0.9723], ["O", 0.8336, 0.1465, 0.1047], ["O", 0.7936, 0.2156, 0.3265], ["Al", 0.8753, 0.9026, 0.8882], ["O", 0.4838, 0.6693, 0.4617], ["O", 0.9413, 0.7914, 0.8207], ["Nd", 0.2916, 0.6512, 0.0285], ["Nd", 0.8871, 0.5351, 0.121], ["O", 0.0164, 0.2033, 0.9561]]}, "structure_after_r2scan": {"lattice_angstrom": [[11.78, -0.16, -0.027], [-0.16, 11.73, -0.103], [-0.027, -0.103, 11.575]], "sites_fractional": [["Nd", 0.3927, 0.2861, 0.5185], ["Nd", 0.1506, 0.2053, 0.2669], ["O", 0.8716, 0.9859, 0.7611], ["Al", 0.9674, 0.1079, 0.051], ["Al", 0.8491, 0.2741, 0.1917], ["O", 0.8197, 0.9004, 0.2753], ["Nd", 0.8507, 0.5553, 0.4719], ["Al", 0.7624, 0.0654, 0.7016], ["O", 0.5456, 0.1708, 0.4112], ["O", 0.236, 0.3455, 0.1545], ["Nd", 0.1074, 0.3794, 0.9786], ["O", 0.212, 0.7743, 0.162], ["Nd", 0.8753, 0.3768, 0.7588], ["Al", 0.2407, 0.7916, 0.3096], ["O", 0.2252, 0.4091, 0.4486], ["O", 0.1389, 0.8849, 0.3663], ["O", 0.1902, 0.7639, 0.9136], ["Nd", 0.4073, 0.3321, 0.0628], ["O", 0.6771, 0.4049, 0.7742], ["O", 0.5595, 0.7233, 0.2464], ["Nd", 0.1968, 0.0227, 0.5057], ["Nd", 0.6006, 0.8327, 0.8251], ["Nd", 0.9021, 0.218, 0.487], ["O", 0.9379, 0.3976, 0.541], ["O", 0.6682, 0.5384, 0.3449], ["O", 0.4906, 0.4347, 0.4492], ["O", 0.4334, 0.4874, 0.9267], ["O", 0.696, 0.6118, 0.0996], ["Nd", 0.1646, 0.9238, 0.0428], ["O", 0.5727, 0.9212, 0.4016], ["Nd", 0.6452, 0.1224, 0.0084], ["O", 0.3717, 0.8575, 0.3428], ["Al", 0.5756, 0.5586, 0.4678], ["O", 0.5075, 0.2134, 0.6732], ["Al", 0.6112, 0.2703, 0.7742], ["Nd", 0.9753, 0.7858, 0.295], ["Nd", 0.056, 0.615, 0.8199], ["Nd", 0.1295, 0.3347, 0.6119], ["O", 0.3425, 0.996, 0.1044], ["Nd", 0.236, 0.8471, 0.7417], ["O", 0.2258, 0.6522, 0.3652], ["O", 0.8743, 0.5903, 0.6876], ["Nd", 0.6248, 0.49, 0.9466], ["Nd", 0.1332, 0.4954, 0.2775], ["Al", 0.3241, 0.4386, 0.8269], ["Nd", 0.3643, 0.1336, 0.8082], ["O", 0.1037, 0.5448, 0.0932], ["O", 0.3263, 0.428, 0.6743], ["O", 0.2238, 0.5288, 0.8895], ["O", 0.7683, 0.0732, 0.5455], ["O", 0.07, 0.4158, 0.7716], ["O", 0.2199, 0.0106, 0.8664], ["O", 0.6335, 0.99, 0.7165], ["O", 0.6498, 0.6392, 0.8328], ["O", 0.9601, 0.5757, 0.3018], ["O", 0.5435, 0.2624, 0.9122], ["O", 0.4989, 0.0151, 0.914], ["Nd", 0.6095, 0.3325, 0.2948], ["Al", 0.6028, 0.5848, 0.214], ["O", 0.1846, 0.6707, 0.6598], ["O", 0.7421, 0.8989, 0.9478], ["Nd", 0.3033, 0.5804, 0.5315], ["O", 0.2892, 0.3021, 0.8919], ["O", 0.516, 0.469, 0.1651], ["O", 0.9017, 0.7389, 0.4657], ["O", 0.2352, 0.1766, 0.6516], ["Nd", 0.7197, 0.8102, 0.1269], ["Nd", 0.7225, 0.036, 0.3481], ["O", 0.0912, 0.9357, 0.652], ["O", 0.7287, 0.7799, 0.6803], ["O", 0.0749, 0.0737, 0.1495], ["O", 0.7356, 0.1884, 0.7864], ["O", 0.9003, 0.7423, 0.1147], ["O", 0.9908, 0.3208, 0.2169], ["O", 0.5269, 0.2059, 0.1586], ["O", 0.9773, 0.9818, 0.9664], ["O", 0.9616, 0.2126, 0.6751], ["O", 0.5784, 0.9688, 0.1321], ["Al", 0.7285, 0.631, 0.7037], ["Nd", 0.9146, 0.819, 0.6397], ["O", 0.7554, 0.3752, 0.1416], ["O", 0.9224, 0.4779, 0.9289], ["O", 0.3621, 0.9688, 0.6397], ["O", 0.3072, 0.1431, 0.3816], ["Nd", 0.4402, 0.0468, 0.2736], ["O", 0.6741, 0.5633, 0.577], ["Nd", 0.0509, 0.0887, 0.7887], ["Al", 0.4999, 0.7885, 0.3685], ["Nd", 0.5313, 0.0314, 0.568], ["Al", 0.4579, 0.9331, 0.0336], ["O", 0.0743, 0.1642, 0.4461], ["O", 0.4508, 0.7928, 0.9779], ["O", 0.8337, 0.1434, 0.1084], ["O", 0.7809, 0.2319, 0.3238], ["Al", 0.8797, 0.8963, 0.8894], ["O", 0.4835, 0.6766, 0.4706], ["O", 0.9501, 0.7811, 0.8322], ["Nd", 0.2984, 0.6557, 0.0232], ["Nd", 0.8908, 0.5483, 0.1113], ["O", 0.0088, 0.2085, 0.9483]]}, "run_times": ["r²SCAN and HSE06 on the channel's crystal in our DFT code (8 atoms): 8 s on 16 vCPUs (Intel Xeon).", "melt, quench and vibrations of the glass with PET-MAD, 6 runs (100 atoms): 1,075 to 3,062 s each on 4 vCPUs (AMD EPYC, Intel Xeon).", "r²SCAN relaxation of the glass in our DFT code, 6 runs (100 atoms): 158 to 390 s each on 16 vCPUs (AMD EPYC, Intel Xeon).", "levels of the glass in our DFT code, once with HSE06 and twice with dielectric-dependent PBE0, 6 runs (100 atoms): 225 to 413 s each on 16 vCPUs (AMD EPYC, Intel Xeon).", "melt and quench of the insulator on the channel with PET-MAD, 10 runs (280 atoms): 734 to 1,767 s each on 16 vCPUs (AMD EPYC, Intel Xeon).", "r²SCAN relaxation of the stack in our DFT code, 10 runs (376 atoms): 254 to 969 s each on 16 vCPUs (AMD EPYC, Intel Xeon)."]}